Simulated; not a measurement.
{"formula": "Ti3ZnGa4", "space_group": "Pmna", "property": "Bader charges", "method": {"name": "r²SCAN, with Bader's analysis of the density", "program": "our DFT code", "known_error": "In our tests on over 100 crystals, our DFT code's and VASP's mean charges of an element differed by 0.01 e in the median, and by about 0.3 e at most, in perchlorates, where our DFT code's match a calculation with all the electrons."}, "notes": ["Sites are numbered by element in the order of the structure's list, and are given only where an element's atoms differ by 0.05 e or more.", "A Bader charge is not an oxidation state: in a salt it's usually smaller, and in an alloy it also counts how the atoms share the space.", "Our own script averages the atoms' charges, and gives any maximum of the density on a bond between two like atoms of a non-metal or metalloid to those atoms.", "Electrons between the atoms, as in an electride, count as an atom's unless the density has a maximum there.", "The remaining notes are on the crystal's structure and ground state.", "r²SCAN can give a metal moments that are too large, or that the real one lacks, and can choose the wrong order."], "caution": "The crystal's structure or ground state is in some doubt; see the notes after the results.", "structure": {"cell": {"a": 8.047, "b": 5.519, "c": 5.553}, "sites": [["Ti", "2a", 0, 0, 0], ["Ti", "4g", 0.25, 0.2535, 0.25], ["Zn", "2c", 0.5, 0.5, 0], ["Ga", "2b", 0.5, 0, 0], ["Ga", "2d", 0, 0.5, 0], ["Ga", "4g", 0.25, 0.7599, 0.25]], "relaxed_in": "r²SCAN", "starting_structure": "a calculated one from the Alexandria database"}, "values": {"mean_charges_e": {"Ti": 1.04, "Zn": -0.29, "Ga": -0.7}, "charges_of_unlike_sites_e": {"Ti1": 0.94, "Ti2": 1.09, "Ga1": -0.63, "Ga2": -0.67, "Ga3": -0.76}, "mean_basin_volumes_Å3": {"Ti": 11.7, "Zn": 15.6, "Ga": 18.2}}, "ground_state": {"method": "r²SCAN", "program": "our DFT code", "energy_above_hull_meV_per_atom": 68, "magnetic_order": "antiferromagnetic", "kind_of_order_is_decided_in_this_method": false}, "notes_on_the_results": {"notes": ["The remaining notes are on the crystal's structure and ground state.", "The magnetic order is undecided, since the lowest states are too close to rank with confidence."]}, "run_times": {"this_property": ["Our DFT code, r²SCAN single point with Bader charges (32 atoms, 192 k-points, spin-polarised): 3.0 min on 16 vCPUs (AMD EPYC)."]}}